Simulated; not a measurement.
{"material": "amorphous Ti₀.₉Lu₀.₁O₁.₉₅ on monolayer MoSe₂", "family": "amorphous insulators on monolayer channels", "design": {"channel": "MoSe2", "host": "Ti", "guest": "Lu", "share": 0.1, "nitrogen": 0}, "what": "one periodic stack of amorphous Ti₀.₉Lu₀.₁O₁.₉₅ and monolayer MoSe₂, with two interfaces", "formula": "Lu4Mo12Ti37H8O84Se24", "method": "A stack is periodic, with one perfect trigonal prismatic sheet of 12 formula units between the two faces of a film of the insulator. The film was melted and quenched alone by the learned potential PET-MAD, with every mass set to 25 u, and four hydrogens on each face, which extra anions balance (two H₂O in an oxide). Restraints kept it within 21 Å, the anions apart, and each hydrogen on an anion near its face. That potential, with D3's dispersion, laid the sheet on the film and set the stack's height. Then r²SCAN+rVV10 relaxed its atoms for up to about eight steps at Γ, and r²SCAN at one other k-point lined up the sheet and the film's middle by the potentials at their atoms. The insulator's edges are medians over 6 cells of the glass alone, which PET-MAD quenched and r²SCAN relaxed. They are from PBE0 with 1/ε∞ of exact exchange, in one snapshot of PET-MAD's zero-point and 300 K vibrations. The sheet is cut from the 2H crystal, as r²SCAN+rVV10 relaxes that. Its edges are the free sheet's in HSE06, each moved as spin–orbit coupling moves r²SCAN's. The code is our DFT code, but for the crystal, the spin–orbit shifts and the glass's ε∞, which are VASP's.", "check_against_measurements": {"summary": "This method failed its check, against 20 barriers for holes by photoemission on MoS₂ and WS₂ of one or more layers. A change of insulator was 1.31 eV off (root mean square), where 0.5 was allowed and predicting no change gives 1.28. The values were 1.0 eV off, and the worst, one each of TiO₂ and ZnO, 2.5 eV. Three changes of channel on silica were 0.95 eV off, against 0.57. Six conduction edges by internal photoemission were from 0.4 eV too low to 1.4 eV too high. These figures are from before hydrogen was tethered to the anions in the melt. The channel's gap, which the barrier for electrons subtracts, is unchecked, as are the density, the permittivity and the bonds.", "properties": {}}, "caveats": ["The barriers rest on the dipoles of the film's faces, which the potential and the assumed amount of hydrogen set, and the standard errors leave that out. The potential feels no long-range field, and nothing keeps a film unpolarised. So a stack's barriers are for the film's middle, between faces whose own can differ by 2 eV. An insulator that is grown on a sheet may meet it quite differently, and its screening of the sheet's gap isn't included.", "A stack has a gap if r²SCAN gives it over 0.3 eV at its one k-point. The others are averaged in, and the mean is unsound if they are the majority.", "By our own rule, a cell is partly crystallised if its cations' strongest Bragg peak is over half a perfect crystal's. Glassy ones have 0.15 to 0.4 of it, and some lie between.", "The hybrid's gaps of these glasses can miss those of real films by about 2 eV either way. Silica's is 9.9 eV against a measured 8.9 (Afanas'ev and Stesmans, 2000).", "The quick quench leaves defects in some films, such as molecules of water, or silicon with under four anions."], "this_stack": {"electron_barrier_ev": -0.006, "hole_barrier_ev": 2.937, "r2scan_gap_at_one_k_point_ev": 1.247}, "mean_of_all_stacks": {"electron_barrier_ev": 0.2, "hole_barrier_ev": 2.732, "percent_with_a_gap": 100.0}, "partly_crystallised": false, "strongest_bragg_peak_of_the_cations": 0.208, "closest_pair_across_without_hydrogen": {"atoms": "Se–O", "angstrom": 3.09}, "hydrogens_on_no_anion": 0, "oxygens_with_two_or_more_hydrogens": 1, "quench_ps": 13.8, "structure_from_learned_potential": {"lattice_angstrom": [[11.46, 0.0, 0.0], [-5.73, 9.924, 0.0], [0.0, 0.0, 23.939]], "sites_fractional": [["Mo", 0.174, 0.6587, 0.0662], ["Se", 0.8415, 0.3256, 0.9975], ["Se", 0.8408, 0.3258, 0.1358], ["Mo", 0.342, 0.9936, 0.0661], ["Se", 0.0062, 0.6583, 0.9975], ["Se", 0.0074, 0.6588, 0.1354], ["Mo", 0.175, 0.1598, 0.0675], ["Se", 0.8404, 0.8261, 0.998], ["Se", 0.8417, 0.8254, 0.1366], ["Mo", 0.3416, 0.4941, 0.0669], ["Se", 0.007, 0.1572, 0.9996], ["Se", 0.0081, 0.1601, 0.1366], ["Mo", 0.5105, 0.8266, 0.067], ["Se", 0.1744, 0.4921, 0.9973], ["Se", 0.1744, 0.4939, 0.1359], ["Mo", 0.5085, 0.3269, 0.0665], ["Se", 0.1739, 0.9935, 0.9978], ["Se", 0.175, 0.992, 0.1358], ["Mo", 0.6744, 0.6597, 0.0673], ["Se", 0.341, 0.327, 0.9979], ["Se", 0.3421, 0.3275, 0.136], ["Mo", 0.8401, 0.9918, 0.0679], ["Se", 0.5087, 0.6598, 0.9977], ["Se", 0.5078, 0.6596, 0.1364], ["Mo", 0.6749, 0.1588, 0.0667], ["Se", 0.3435, 0.8259, 0.9981], ["Se", 0.3424, 0.8269, 0.1341], ["Mo", 0.8406, 0.4922, 0.0667], ["Se", 0.509, 0.1605, 0.9972], ["Se", 0.5076, 0.1594, 0.1353], ["Mo", 0.0071, 0.8254, 0.0667], ["Se", 0.6752, 0.4942, 0.998], ["Se", 0.6744, 0.4924, 0.136], ["Mo", 0.0079, 0.3262, 0.067], ["Se", 0.6759, 0.9927, 0.9976], ["Se", 0.6745, 0.9935, 0.1368], ["O", 0.3302, 0.4409, 0.3989], ["O", 0.7067, 0.0183, 0.3455], ["O", 0.0502, 0.7491, 0.6224], ["O", 0.186, 0.6941, 0.8027], ["O", 0.755, 0.0445, 0.5555], ["O", 0.141, 0.7421, 0.3693], ["O", 0.3787, 0.8848, 0.3587], ["O", 0.0966, 0.61, 0.7028], ["O", 0.2498, 0.5124, 0.722], ["O", 0.0436, 0.5493, 0.5485], ["O", 0.7904, 0.8051, 0.7692], ["O", 0.3303, 0.8062, 0.5161], ["Ti", 0.9848, 0.7042, 0.4087], ["Ti", 0.9795, 0.8426, 0.5811], ["O", 0.2389, 0.6891, 0.6065], ["O", 0.8472, 0.3131, 0.5138], ["O", 0.0191, 0.089, 0.4263], ["O", 0.4794, 0.0209, 0.8054], ["O", 0.1178, 0.8858, 0.5355], ["O", 0.8811, 0.6427, 0.3449], ["Ti", 0.7481, 0.362, 0.46], ["Ti", 0.1464, 0.1317, 0.6755], ["Ti", 0.6078, 0.7249, 0.622], ["Ti", 0.9987, 0.9143, 0.7964], ["O", 0.0255, 0.2349, 0.5516], ["Ti", 0.0335, 0.6918, 0.8304], ["Ti", 0.8676, 0.3696, 0.7938], ["Lu", 0.5238, 0.9677, 0.6654], ["Ti", 0.1841, 0.0781, 0.4275], ["O", 0.051, 0.2917, 0.3481], ["Ti", 0.3631, 0.6733, 0.567], ["O", 0.1221, 0.2422, 0.7282], ["O", 0.5249, 0.1562, 0.7076], ["Ti", 0.7635, 0.6113, 0.7425], ["O", 0.4484, 0.7237, 0.778], ["O", 0.186, 0.769, 0.2518], ["O", 0.2987, 0.2154, 0.476], ["Ti", 0.2548, 0.7339, 0.3132], ["O", 0.1843, 0.9488, 0.7859], ["O", 0.5486, 0.3843, 0.8831], ["Lu", 0.8757, 0.1668, 0.3949], ["Ti", 0.4173, 0.1746, 0.6398], ["O", 0.75, 0.4333, 0.7518], ["Ti", 0.0837, 0.3783, 0.7114], ["O", 0.59, 0.5508, 0.7705], ["O", 0.9969, 0.9494, 0.7123], ["O", 0.4204, 0.5852, 0.6148], ["O", 0.307, 0.6523, 0.424], ["Ti", 0.1087, 0.263, 0.8212], ["O", 0.1135, 0.712, 0.4665], ["O", 0.761, 0.2088, 0.825], ["Ti", 0.4706, 0.4326, 0.8284], ["O", 0.8462, 0.6767, 0.5531], ["O", 0.5146, 0.729, 0.5024], ["O", 0.2672, 0.0705, 0.6948], ["O", 0.1885, 0.8127, 0.8905], ["O", 0.6945, 0.4195, 0.5359], ["O", 0.5583, 0.4307, 0.362], ["Ti", 0.5966, 0.7291, 0.8055], ["O", 0.5584, 0.7297, 0.3839], ["Ti", 0.2943, 0.8162, 0.4328], ["O", 0.9218, 0.5165, 0.8432], ["Ti", 0.0409, 0.552, 0.6328], ["Ti", 0.3797, 0.0877, 0.7684], ["Ti", 0.7211, 0.5032, 0.6042], ["Ti", 0.9289, 0.0735, 0.586], ["O", 0.7529, 0.9749, 0.4544], ["O", 0.6196, 0.7756, 0.6914], ["O", 0.8675, 0.3141, 0.7177], ["O", 0.9189, 0.9428, 0.528], ["O", 0.1957, 0.5569, 0.3204], ["Ti", 0.716, 0.314, 0.6881], ["O", 0.4323, 0.2297, 0.5608], ["O", 0.2603, 0.4947, 0.5311], ["Lu", 0.3874, 0.4039, 0.5625], ["O", 0.4188, 0.2423, 0.7941], ["O", 0.6062, 0.5721, 0.5738], ["O", 0.0195, 0.8756, 0.4226], ["Ti", 0.4257, 0.341, 0.4103], ["Ti", 0.1683, 0.4404, 0.3791], ["O", 0.6926, 0.0052, 0.7306], ["Ti", 0.704, 0.5881, 0.4972], ["O", 0.3016, 0.9974, 0.4517], ["O", 0.823, 0.5457, 0.4476], ["Ti", 0.6445, 0.0289, 0.8012], ["O", 0.028, 0.075, 0.8194], ["O", 0.0688, 0.0334, 0.6095], ["O", 0.9594, 0.7098, 0.7605], ["O", 0.337, 0.8435, 0.7093], ["O", 0.6581, 0.9009, 0.839], ["Ti", 0.0659, 0.4036, 0.5218], ["O", 0.8462, 0.4606, 0.6371], ["O", 0.5369, 0.8373, 0.5947], ["Ti", 0.813, 0.9237, 0.6976], ["Ti", 0.5496, 0.8831, 0.361], ["O", 0.9117, 0.0971, 0.6611], ["O", 0.0616, 0.4062, 0.6354], ["O", 0.5252, 0.6045, 0.8597], ["Lu", 0.1377, 0.8284, 0.7044], ["O", 0.6905, 0.1772, 0.6333], ["O", 0.5079, 0.916, 0.4381], ["O", 0.7514, 0.6272, 0.6709], ["O", 0.5467, 0.272, 0.4485], ["O", 0.0429, 0.2722, 0.8893], ["O", 0.5092, 0.4922, 0.4729], ["O", 0.591, 0.3574, 0.6451], ["O", 0.9717, 0.8063, 0.8575], ["O", 0.757, 0.7337, 0.4556], ["O", 0.7884, 0.2913, 0.4054], ["O", 0.2854, 0.36, 0.8332], ["O", 0.8049, 0.8613, 0.622], ["Ti", 0.8838, 0.9199, 0.4561], ["O", 0.0635, 0.394, 0.4474], ["Ti", 0.5989, 0.9187, 0.5002], ["O", 0.4, 0.0228, 0.6158], ["Ti", 0.4304, 0.1415, 0.4968], ["O", 0.289, 0.1829, 0.3735], ["Ti", 0.2858, 0.6811, 0.7476], ["Ti", 0.157, 0.7474, 0.5427], ["O", 0.4476, 0.7806, 0.2909], ["O", 0.569, 0.0907, 0.5181], ["O", 0.0361, 0.3716, 0.7909], ["O", 0.2941, 0.2637, 0.6358], ["Ti", 0.7232, 0.1828, 0.5595], ["Ti", 0.4478, 0.6194, 0.4352], ["H", 0.462, 0.7085, 0.279], ["H", 0.6523, 0.4893, 0.3527], ["H", 0.923, 0.6624, 0.3086], ["H", 0.233, 0.7923, 0.2164], ["H", 0.271, 0.8456, 0.869], ["H", 0.9465, 0.2285, 0.8939], ["H", 0.542, 0.2982, 0.8763], ["H", 0.1744, 0.8881, 0.8969]]}, "structure_after_r2scan": {"lattice_angstrom": [[11.46, 0.0, 0.0], [-5.73, 9.924, 0.0], [0.0, 0.0, 23.939]], "sites_fractional": [["Mo", 0.1902, 0.6384, 0.0689], ["Se", 0.8575, 0.3045, 0.9996], ["Se", 0.857, 0.3046, 0.1384], ["Mo", 0.3581, 0.9722, 0.0687], ["Se", 0.0224, 0.6372, 0.9996], ["Se", 0.0221, 0.6368, 0.1381], ["Mo", 0.191, 0.1398, 0.0696], ["Se", 0.8564, 0.805, 0.9999], ["Se", 0.8578, 0.8048, 0.1391], ["Mo", 0.3573, 0.4725, 0.0695], ["Se", 0.0236, 0.1374, 0.0004], ["Se", 0.0244, 0.1393, 0.1391], ["Mo", 0.5255, 0.8056, 0.0695], ["Se", 0.1911, 0.4722, 0.9996], ["Se", 0.1904, 0.4725, 0.1388], ["Mo", 0.5239, 0.3057, 0.0689], ["Se", 0.1904, 0.9733, 0.0004], ["Se", 0.1908, 0.9718, 0.1381], ["Mo", 0.6909, 0.6384, 0.0697], ["Se", 0.3568, 0.3063, 0.9997], ["Se", 0.3579, 0.306, 0.1388], ["Mo", 0.8575, 0.9716, 0.0699], ["Se", 0.5248, 0.6388, 0.0002], ["Se", 0.5242, 0.6386, 0.1391], ["Mo", 0.6907, 0.138, 0.069], ["Se", 0.3592, 0.8049, 0.9998], ["Se", 0.3579, 0.8052, 0.1378], ["Mo", 0.8563, 0.4709, 0.069], ["Se", 0.5245, 0.1392, 0.9992], ["Se", 0.5241, 0.1388, 0.1382], ["Mo", 0.0231, 0.8044, 0.069], ["Se", 0.691, 0.4728, 0.9997], ["Se", 0.6904, 0.471, 0.1387], ["Mo", 0.0244, 0.3053, 0.0692], ["Se", 0.6917, 0.9715, 0.9997], ["Se", 0.691, 0.9725, 0.1391], ["O", 0.3221, 0.4449, 0.3982], ["O", 0.697, 0.0199, 0.3427], ["O", 0.0376, 0.7527, 0.6291], ["O", 0.1828, 0.7168, 0.7936], ["O", 0.7494, 0.0471, 0.5518], ["O", 0.1377, 0.7497, 0.369], ["O", 0.3716, 0.8887, 0.3558], ["O", 0.0934, 0.6023, 0.7015], ["O", 0.2581, 0.52, 0.7193], ["O", 0.0361, 0.5552, 0.5475], ["O", 0.7781, 0.8053, 0.769], ["O", 0.326, 0.8112, 0.5136], ["Ti", 0.9786, 0.7087, 0.4084], ["Ti", 0.9714, 0.8426, 0.586], ["O", 0.2315, 0.6943, 0.604], ["O", 0.8422, 0.3202, 0.5152], ["O", 0.0131, 0.0924, 0.4255], ["O", 0.4738, 0.0291, 0.8072], ["O", 0.1152, 0.8902, 0.5401], ["O", 0.8795, 0.6554, 0.3434], ["Ti", 0.74, 0.3631, 0.4601], ["Ti", 0.1523, 0.141, 0.6749], ["Ti", 0.6031, 0.7355, 0.6189], ["Ti", 0.9993, 0.928, 0.7951], ["O", 0.0191, 0.238, 0.5496], ["Ti", 0.0304, 0.7034, 0.8301], ["Ti", 0.8666, 0.3787, 0.7931], ["Lu", 0.5336, 0.9721, 0.6665], ["Ti", 0.1794, 0.0854, 0.4272], ["O", 0.0425, 0.2902, 0.3477], ["Ti", 0.3573, 0.6806, 0.5642], ["O", 0.1152, 0.2496, 0.7218], ["O", 0.5244, 0.1619, 0.7081], ["Ti", 0.7559, 0.6202, 0.7431], ["O", 0.4481, 0.7276, 0.7818], ["O", 0.178, 0.7633, 0.2486], ["O", 0.2929, 0.2237, 0.4748], ["Ti", 0.247, 0.7343, 0.3111], ["O", 0.1797, 0.9608, 0.7842], ["O", 0.5484, 0.3895, 0.883], ["Lu", 0.8652, 0.1618, 0.3925], ["Ti", 0.4168, 0.1753, 0.638], ["O", 0.7459, 0.44, 0.751], ["Ti", 0.0864, 0.3938, 0.7093], ["O", 0.584, 0.5552, 0.773], ["O", 0.9859, 0.9646, 0.7136], ["O", 0.4195, 0.5945, 0.6118], ["O", 0.3046, 0.6613, 0.4219], ["Ti", 0.1046, 0.2745, 0.8228], ["O", 0.1066, 0.7167, 0.465], ["O", 0.7612, 0.2199, 0.8259], ["Ti", 0.4685, 0.442, 0.8311], ["O", 0.8436, 0.6812, 0.5535], ["O", 0.5105, 0.7339, 0.4995], ["O", 0.2674, 0.0716, 0.6927], ["O", 0.188, 0.8068, 0.8895], ["O", 0.6874, 0.4252, 0.5346], ["O", 0.5507, 0.4387, 0.3602], ["Ti", 0.5986, 0.7392, 0.8111], ["O", 0.5542, 0.7327, 0.3814], ["Ti", 0.2887, 0.8215, 0.4294], ["O", 0.9223, 0.5274, 0.8411], ["Ti", 0.0325, 0.5549, 0.6309], ["Ti", 0.3795, 0.0986, 0.768], ["Ti", 0.7124, 0.5068, 0.605], ["Ti", 0.9226, 0.0759, 0.5831], ["O", 0.7473, 0.9742, 0.452], ["O", 0.6103, 0.8011, 0.6859], ["O", 0.8626, 0.3204, 0.7173], ["O", 0.9165, 0.9461, 0.5276], ["O", 0.1804, 0.5566, 0.3212], ["Ti", 0.7113, 0.3191, 0.6894], ["O", 0.4259, 0.2318, 0.559], ["O", 0.2537, 0.5011, 0.5304], ["Lu", 0.3826, 0.4093, 0.5599], ["O", 0.4155, 0.2516, 0.7931], ["O", 0.6021, 0.577, 0.5712], ["O", 0.0182, 0.8819, 0.4231], ["Ti", 0.4191, 0.3462, 0.4091], ["Ti", 0.158, 0.4402, 0.3784], ["O", 0.6875, 0.0166, 0.7358], ["Ti", 0.6998, 0.5909, 0.4975], ["O", 0.2962, 0.0029, 0.4508], ["O", 0.8182, 0.5464, 0.4462], ["Ti", 0.6401, 0.0387, 0.8055], ["O", 0.0255, 0.0879, 0.8184], ["O", 0.0615, 0.042, 0.6112], ["O", 0.9541, 0.7177, 0.759], ["O", 0.343, 0.8405, 0.7056], ["O", 0.6555, 0.9101, 0.8429], ["Ti", 0.0577, 0.4079, 0.5215], ["O", 0.8398, 0.4679, 0.6369], ["O", 0.5327, 0.8458, 0.5894], ["Ti", 0.8087, 0.9351, 0.6963], ["Ti", 0.5403, 0.8833, 0.3586], ["O", 0.8793, 0.0933, 0.6565], ["O", 0.0532, 0.4088, 0.6327], ["O", 0.5265, 0.6122, 0.8643], ["Lu", 0.1415, 0.8224, 0.7091], ["O", 0.6896, 0.1838, 0.6324], ["O", 0.5029, 0.9228, 0.4353], ["O", 0.7316, 0.6266, 0.6714], ["O", 0.5396, 0.2781, 0.4463], ["O", 0.0397, 0.2845, 0.8902], ["O", 0.5033, 0.4974, 0.4716], ["O", 0.5845, 0.3584, 0.6435], ["O", 0.9671, 0.8144, 0.8554], ["O", 0.7574, 0.7358, 0.4537], ["O", 0.7812, 0.2874, 0.4074], ["O", 0.2824, 0.3719, 0.8318], ["O", 0.8023, 0.859, 0.6215], ["Ti", 0.881, 0.921, 0.4557], ["O", 0.0584, 0.4022, 0.4471], ["Ti", 0.5943, 0.9228, 0.4972], ["O", 0.4092, 0.0285, 0.6148], ["Ti", 0.4269, 0.1461, 0.4952], ["O", 0.285, 0.1881, 0.3726], ["Ti", 0.2914, 0.6853, 0.7472], ["Ti", 0.1533, 0.7531, 0.5401], ["O", 0.436, 0.7792, 0.2895], ["O", 0.5665, 0.1001, 0.5145], ["O", 0.038, 0.3843, 0.7886], ["O", 0.2944, 0.2701, 0.6344], ["Ti", 0.7176, 0.1852, 0.5588], ["Ti", 0.4429, 0.6234, 0.4327], ["H", 0.4529, 0.7134, 0.2719], ["H", 0.6458, 0.4971, 0.3528], ["H", 0.919, 0.6754, 0.3066], ["H", 0.2312, 0.8325, 0.2217], ["H", 0.274, 0.8481, 0.8702], ["H", 0.9441, 0.237, 0.8981], ["H", 0.5374, 0.3009, 0.8782], ["H", 0.1854, 0.8759, 0.9122]]}, "definitions": "The barrier for holes is the channel's valence edge less the insulator's, and that for electrons is the insulator's conduction edge less the channel's. By our own rule, the glass's valence edge passes over one filled level for every 20 anions, which in oxides usually puts it 0.2 to 0.7 eV under the highest, and with nitrogen can put it further. Its conduction edge passes over up to as many empty levels that are spread over fewer than ten atoms.", "run_times": ["r²SCAN and HSE06 on the channel in our DFT code, 2 runs (3 to 12 atoms): 10 to 58 s each on 16 vCPUs (AMD EPYC).", "melt, quench and vibrations of the glass with PET-MAD, 6 runs (106 atoms): 2,123 to 3,692 s each on 4 vCPUs (AMD EPYC).", "r²SCAN relaxation of the glass in our DFT code, 6 runs (106 atoms): 221 to 497 s each on 16 vCPUs (AMD EPYC).", "levels of the glass in our DFT code, once with HSE06 and twice with dielectric-dependent PBE0, 6 runs (106 atoms): 310 to 651 s each on 16 vCPUs (AMD EPYC, Intel Xeon).", "melt and quench of the film with PET-MAD, 16 runs (133 atoms): 1,618 to 2,297 s each on 4 vCPUs (AMD EPYC).", "relaxation of the sheet on the film with PET-MAD and D3, 16 runs (169 atoms): 446 to 857 s each on 4 vCPUs (AMD EPYC).", "r²SCAN+rVV10 relaxation of the stack in our DFT code, 15 runs (169 atoms): 89 to 250 s each on 16 vCPUs (AMD EPYC).", "r²SCAN+rVV10 relaxation of the stack in our DFT code, with no result as it stopped with an error, 2 runs: 233 to 266 s each on 16 vCPUs (AMD EPYC, Intel Xeon)."]}